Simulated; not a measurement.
{"formula": "SrNiF6", "space_group": "R-3m", "property": "Seebeck coefficient against doping and temperature", "of": {"carriers": "holes"}, "method": {"name": "Boltzmann equation at a constant relaxation time, on r²SCAN+U's bands with spin–orbit coupling", "program": "The DFT code and BoltzTraP2 26.3.1", "known_error": "In our only tests with gaps over 1 eV in r²SCAN, on three oxides and TiCoSb, whose gaps reach 2.2 eV, it fell short of all 14 measured coefficients, typically by a third."}, "notes": ["BoltzTraP2 interpolated the bands from 187 k-points that symmetry leaves distinct, and misses further points near the edges by about 2 meV.", "Each mass is that of one parabolic band with as many holes and the same conductivity or Seebeck coefficient.", "The values without an axis are for grains of all orientations side by side.", "While one sign of carrier conducts, the coefficient depends on how the relaxation time changes with energy, and not on its length. The second set of values has scattering in proportion to the density of states, which in doped crystals missed measurements by more, nearly always falling short, and sometimes had the wrong sign.", "Doping only moves the Fermi level in the static crystal's bands, which is crude at 10²¹ per cm³. Phonon drag and polarons are left out, and whether the crystal can be so doped or so heated isn't calculated.", "The remaining notes are on the crystal's structure and ground state.", "In a compound of low-spin Fe, Co or Ni without moments, the gap in r²SCAN+U can be too wide as well as too narrow."], "caution": "Some of these results are doubtful; see the notes after them.", "values": {"net_doping_per_cm3": [1e+18, 1e+19, 1e+20, 1e+21], "seebeck_coefficient_microvolt_per_K": {"300 K": [667, 469, 276, 116], "600 K": [779, 581, 384, 200], "900 K": [842, 644, 446, 254]}, "seebeck_coefficient_with_scattering_by_density_of_states_microvolt_per_K": {"300 K": [604, 407, 215, 51], "600 K": [700, 501, 304, 116], "900 K": [762, 564, 366, 173]}, "seebeck_coefficient_by_axis_microvolt_per_K": {"a": {"300 K": [668, 470, 277, 117], "600 K": [780, 582, 385, 201], "900 K": [842, 644, 446, 254]}, "c": {"300 K": [659, 461, 267, 104], "600 K": [768, 570, 373, 191], "900 K": [843, 645, 447, 258]}}, "conductivity_over_relaxation_time_1e18_per_ohm_m_s": {"300 K": [0.0085, 0.085, 0.84, 7.5], "600 K": [0.006, 0.06, 0.6, 5.3], "900 K": [0.0042, 0.042, 0.41, 3.8]}, "conductivity_over_relaxation_time_by_axis_1e18_per_ohm_m_s": {"a": {"300 K": [0.011, 0.11, 1.1, 10], "600 K": [0.0082, 0.082, 0.81, 7.3], "900 K": [0.0057, 0.057, 0.56, 5.2]}, "c": {"300 K": [0.0026, 0.026, 0.26, 2.1], "600 K": [0.0017, 0.017, 0.17, 1.4], "900 K": [0.0011, 0.011, 0.11, 1.0]}}, "fermi_level_below_the_valence_band_top_eV": {"300 K": [-0.14, -0.08, -0.01, 0.08], "600 K": [-0.34, -0.22, -0.1, 0.03], "900 K": [-0.58, -0.41, -0.23, -0.04]}, "conductivity_mass_in_electron_masses": {"300 K": [3.3, 3.3, 3.4, 3.7], "600 K": [4.7, 4.7, 4.7, 5.3], "900 K": [6.8, 6.8, 6.8, 7.4]}, "seebeck_mass_in_electron_masses": {"300 K": [3.8, 3.8, 3.9, 4.3], "600 K": [4.6, 4.6, 4.6, 4.8], "900 K": [5.0, 5.0, 5.0, 5.0]}, "highest_power_factor_over_relaxation_time_1e10_W_per_m_K2_s": {"300 K": 10, "600 K": 21, "900 K": 25}, "doping_at_that_power_factor_per_cm3": {"300 K": 1e+21, "600 K": 1e+21, "900 K": 1e+21}, "seebeck_coefficient_at_that_power_factor_microvolt_per_K": {"300 K": 116, "600 K": 200, "900 K": 254}, "gap_of_these_bands_eV": 2.27}, "structure": {"cell": {"a": 7.106, "c": 6.626}, "sites": [["Sr", "3a", 0, 0, 0], ["Ni", "3b", 0, 0, 0.5], ["F", "18h", 0.115, 0.885, 0.6615]], "relaxed_in": "r²SCAN+U (U = 2.4 eV on Ni)", "starting_structure": "a measured one from the Crystallography Open Database"}, "ground_state": {"method": "r²SCAN+U", "program": "dft", "energy_above_hull_meV_per_atom": 0, "magnetic_order": "none"}, "notes_on_the_results": {"notes": ["The bands have a gap of 2.27 eV, against a gap of 2.27 eV without spin–orbit coupling.", "Within 0.3 eV of their top, the valence bands have maxima at Γ (one valley) and at the zone-boundary point k = (0.5, 0.5, 0) (3 valleys, 0.16 eV lower). Here k is in the reciprocal axes of the conventional cell. Valleys with a barrier of under 15 meV between them count as one.", "The highest power factor is sought among the dopings of 10¹⁷ to 10²¹ per cm³ that give the coefficient the carriers' own sign, and leave the Fermi level within 0.5 eV of the gap. At 300, 600 and 900 K it is still rising at one of those limits."]}, "run_times": {"this_property": ["r²SCAN+U+SOC single point with band energies, 2 runs (8 atoms, 100 k-points): 17 s (bands at 60 k-points) and 30 s (bands at 159 k-points) on 16 vCPUs (AMD EPYC).", "BoltzTraP2, band interpolation and Boltzmann transport (8 atoms, 11 bands, 187 irreducible k-points): 7 s on 4 vCPUs (AMD EPYC).", "BoltzTraP2, band interpolation and search for valleys (8 atoms, 11 bands, 187 irreducible k-points): 2 s on 4 vCPUs (AMD EPYC).", "Together these used 13 vCPU-minutes."]}}